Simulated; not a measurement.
{"material": "amorphous SiO₂/largely crystalline HfO₂ with an oxide layer of 75% Eu and 25% Rb", "family": "dipole layers between amorphous silica and largely crystalline hafnia", "design": {"dopant": "Rb", "codopant": "Eu", "share": 75}, "added_cations_1e14_per_cm2": {"Eu": 5.44, "Rb": 1.81}, "method": "Learned potentials made this structure. NEP89 quenched the two films, and PET-MAD relaxed them, and then, with every mass set to 25 u, melted the middle of the stack at 5000 K, held it at 3200 K for 4.5 ps, cooled it to 1400 K in 9 ps and then to 100 K, and relaxed it. r²SCAN in VASP at 420 eV (PAW, Γ point, dipole correction) then relaxed it for up to 12 steps, towards 0.12 eV/Å. Atoms tagged 0 stayed where the potentials put them, and those tagged 2 moved as one body. A threshold shift is the vacuum step of a blank, which is the same stack with a layer of HfO₂, less this stack's. The learned potential is poor for open 4f shells, so it melted Y in place of Eu, and only the DFT relaxation tells the two apart. There Eu is trivalent, with its 4f electrons held in the core, so their levels are left out of the gap. Our DFT code has no PAW file of Eu, Gd or Yb with 4f in the core, so VASP calculated these cells. The undoped ones are our DFT code's.", "check_against_measurements": "This method missed its check: for six elements, differences between mean shifts were 0.32 V off, where 0.25 was allowed and predicting no change gives 0.44. That supports a large change's direction, and not its size. The other quantities are unchecked. No measured shift was compared for Eu. No measured shift was compared for Rb.", "limits": "There is no silicon channel, gate metal or fixed charge, and the layer was put at the interface by hand. The potentials have no explicit long-range electrostatics. PET-MAD's energies favour large dipoles more than r²SCAN's do, so it probably exaggerates differences between layers. The slab's free faces can set its gap. The melt's height is fixed by an assumed volume for each oxide, which the added thickness mostly repeats.", "note": "This is one small glass. Its step scatters from glass to glass by 0.6 to 1.2 V, depending on the layer, so only the mean of many is a prediction. A state's shares are of its weight inside VASP's PAW spheres, and another division would give other shares.", "zero_of_the_shifts": "The blank only adds HfO₂ to HfO₂, which should shift nothing, yet its vacuum step lies 0.26 ± 0.05 V from that of the stack with no layer, for an unknown cause. So the zero of these shifts is unsure by about that much, and those from the blank were mostly more negative than the measured ones.", "threshold_shift_of_all_cells_V": {"mean": -0.809, "standard_error": 0.083, "cells": 127, "mean_from_the_stack_with_no_layer": -0.547}, "r2SCAN": {"vacuum_step_hafnia_less_silica_eV": -0.562, "slab_gap_eV": 3.945, "highest_filled_state_shares": {"O": 0.79, "Si": 0.0, "Hf": 0.02, "Eu": 0.19, "Rb": 0.0}, "lowest_empty_state_shares": {"O": 0.32, "Si": 0.08, "Hf": 0.17, "Eu": 0.4, "Rb": 0.03}, "threshold_shift_V": -0.728, "largest_force_left_eV_per_angstrom": 0.1, "dopants": {"Eu": {"effective_coordination_number": 4.91, "oxygen_bond_angstrom": 2.277, "share_of_its_oxygens_on_Si": 0.33, "share_of_its_oxygens_on_Hf": 0.58}, "Rb": {"effective_coordination_number": 4.75, "oxygen_bond_angstrom": 2.982, "share_of_its_oxygens_on_Si": 0.3, "share_of_its_oxygens_on_Hf": 0.5}}, "Si_O_Si_bridges": 46, "oxygens_on_one_Si": 5, "O_O_bonds": 0}, "structure_from_the_learned_potentials": {"cell_angstrom": [10.5, 10.5, 29.0], "elements": "O O O Si O Si Si Si Si O O O Si O O Si O O Si O Si O O Si O Si O Si O Si O O O O O Si O O Si O Si O O O O O O Si O O O O O O O Si O Si Si Si Si O Si O O O O O Si O O O O Hf O Hf Hf O O O O O O O O O Hf Hf O O O Hf O Hf O O O O Hf O Hf O O O Hf O Hf Hf O O O O Hf Hf Hf O Hf Hf O Hf O O O Hf Hf Hf O O O Hf O Hf O O O O O O O O Hf O O O Eu Eu O O O O O Eu O O O Eu Eu Rb Rb O Eu O", "tags": "101001111001011111000011000010001111110101010010000100011110101101010100221221221222211121211122222122112111212212211112111122121221112121111222111111111111111111", "positions_angstrom": [[1.521, 5.9, 12.244], [8.64, 5.703, 7.38], [2.277, 9.838, 8.93], [5.654, 4.928, 6.57], [6.681, 10.021, 8.679], [6.011, 0.994, 8.99], [10.446, 6.246, 12.536], [2.545, 6.548, 11.179], [1.695, 4.836, 9.104], [6.353, 4.644, 8.016], [8.553, 8.902, 7.261], [3.226, 2.428, 10.988], [1.719, 0.686, 8.361], [8.406, 1.505, 12.241], [7.282, 6.353, 12.036], [9.042, 8.405, 10.795], [4.713, 0.836, 9.903], [0.991, 2.135, 12.264], [2.967, 1.622, 5.791], [2.766, 3.223, 5.48], [8.082, 9.222, 8.759], [2.188, 3.916, 7.849], [7.912, 7.856, 9.711], [1.619, 2.487, 10.823], [8.873, 7.211, 5.232], [7.969, 4.474, 8.226], [9.904, 9.843, 5.22], [2.728, 4.519, 6.434], [9.45, 4.912, 12.203], [0.227, 0.651, 5.761], [0.451, 7.987, 6.602], [4.494, 1.259, 5.298], [7.122, 3.709, 11.887], [9.337, 9.697, 9.8], [8.257, 4.772, 9.811], [2.835, 8.398, 9.133], [1.201, 1.48, 9.64], [5.93, 8.685, 11.817], [8.563, 2.838, 5.838], [3.758, 9.98, 11.746], [8.208, 5.837, 5.809], [7.086, 1.912, 9.849], [2.876, 1.287, 7.386], [5.804, 1.381, 12.073], [8.455, 3.114, 7.452], [5.592, 3.574, 5.704], [10.306, 6.619, 14.071], [9.53, 8.482, 6.048], [0.432, 0.506, 7.377], [6.58, 5.996, 5.761], [1.726, 0.815, 5.099], [2.919, 5.499, 9.992], [4.114, 5.325, 6.695], [0.811, 6.047, 8.388], [7.326, 1.817, 5.423], [7.094, 7.882, 12.651], [3.812, 7.218, 11.976], [4.2, 1.188, 11.531], [4.438, 8.581, 11.257], [1.43, 6.865, 7.136], [7.143, 2.082, 11.476], [1.761, 5.754, 5.985], [7.976, 5.001, 11.399], [0.993, 3.899, 10.219], [8.563, 4.352, 5.153], [1.937, 7.818, 10.366], [5.712, 1.647, 7.537], [4.369, 8.362, 9.661], [5.797, 2.002, 5.966], [8.403, 8.799, 12.256], [2.737, 7.598, 7.766], [9.898, 2.016, 5.457], [8.173, 3.002, 22.087], [9.647, 10.001, 23.472], [7.035, 9.979, 18.298], [9.649, 3.002, 23.472], [1.81, 8.251, 22.369], [4.35, 1.232, 19.86], [0.443, 4.75, 23.84], [2.923, 6.501, 22.084], [1.258, 2.983, 18.12], [5.644, 6.503, 21.89], [8.502, 1.253, 23.9], [3.251, 4.752, 23.898], [8.171, 6.505, 22.088], [3.437, 9.548, 14.757], [5.271, 3.024, 19.738], [5.35, 6.508, 19.776], [0.442, 8.252, 23.843], [6.722, 8.212, 14.159], [5.643, 10.002, 21.891], [5.464, 9.967, 19.733], [4.228, 8.237, 20.147], [2.834, 8.274, 18.679], [0.396, 3.001, 21.884], [5.691, 1.251, 23.847], [2.925, 3.002, 22.084], [8.502, 8.254, 23.901], [4.397, 3.0, 23.474], [3.94, 6.587, 18.16], [7.06, 1.253, 22.376], [3.25, 1.252, 23.897], [9.238, 3.108, 18.129], [1.448, 9.847, 18.255], [7.062, 4.752, 22.374], [6.675, 0.584, 15.137], [0.128, 6.488, 19.713], [0.268, 10.016, 19.818], [0.394, 10.0, 21.885], [6.758, 4.743, 20.263], [0.394, 6.502, 21.885], [8.503, 4.754, 23.9], [7.984, 8.07, 18.245], [7.058, 8.253, 22.377], [1.812, 4.75, 22.369], [1.493, 1.276, 20.216], [2.766, 4.797, 18.284], [0.083, 2.179, 16.458], [9.457, 4.741, 20.113], [4.394, 10.001, 23.475], [9.539, 8.344, 19.521], [9.5, 1.131, 19.744], [1.497, 4.777, 20.051], [8.005, 4.703, 18.692], [1.811, 1.252, 22.368], [9.647, 6.502, 23.472], [9.325, 6.135, 17.99], [5.691, 4.751, 23.844], [10.072, 3.771, 15.373], [4.394, 6.5, 23.474], [5.646, 3.001, 21.89], [7.935, 1.353, 18.474], [2.198, 5.055, 16.378], [6.766, 8.194, 20.175], [3.249, 8.252, 23.896], [1.505, 8.225, 20.288], [0.442, 1.252, 23.84], [6.819, 1.267, 20.231], [4.239, 4.79, 19.956], [9.174, 0.782, 16.963], [0.135, 2.999, 19.778], [2.922, 10.002, 22.085], [8.171, 10.003, 22.088], [5.69, 8.252, 23.849], [5.254, 10.168, 13.889], [2.052, 0.533, 14.172], [8.701, 8.405, 16.5], [1.358, 6.743, 18.157], [6.712, 3.036, 18.216], [6.761, 6.382, 18.222], [1.962, 1.507, 16.099], [9.755, 2.733, 13.301], [3.762, 1.377, 13.216], [4.118, 9.775, 18.145], [3.965, 3.158, 18.062], [8.486, 10.062, 15.173], [0.229, 5.836, 16.115], [4.166, 6.917, 15.227], [5.082, 2.876, 15.501], [10.058, 7.246, 11.289], [2.824, 1.185, 18.228], [10.251, 1.048, 14.62]]}, "structure_after_r2SCAN": {"cell_angstrom": [10.5, 10.5, 29.0], "elements": "O O O Si O Si Si Si Si O O O Si O O Si O O Si O Si O O Si O Si O Si O Si O O O O O Si O O Si O Si O O O O O O Si O O O O O O O Si O Si Si Si Si O Si O O O O O Si O O O O Hf O Hf Hf O O O O O O O O O Hf Hf O O O Hf O Hf O O O O Hf O Hf O O O Hf O Hf Hf O O O O Hf Hf Hf O Hf Hf O Hf O O O Hf Hf Hf O O O Hf O Hf O O O O O O O O Hf O O O Eu Eu O O O O O Eu O O O Eu Eu Rb Rb O Eu O", "tags": "101001111001011111000011000010001111110101010010000100011110101101010100221221221222211121211122222122112111212212211112111122121221112121111222111111111111111111", "positions_angstrom": [[1.608, 5.926, 12.213], [8.64, 5.703, 7.38], [2.273, 9.841, 8.932], [5.654, 4.928, 6.57], [6.681, 10.021, 8.679], [5.986, 0.984, 8.982], [10.529, 6.298, 12.456], [2.647, 6.533, 11.142], [1.698, 4.837, 9.098], [6.353, 4.644, 8.016], [8.553, 8.902, 7.261], [3.182, 2.428, 10.994], [1.719, 0.686, 8.361], [8.277, 1.188, 12.181], [7.254, 6.263, 11.962], [9.06, 8.39, 10.777], [4.688, 0.839, 9.895], [0.893, 2.088, 12.2], [2.967, 1.622, 5.791], [2.766, 3.223, 5.48], [8.082, 9.222, 8.759], [2.188, 3.916, 7.849], [7.932, 7.836, 9.69], [1.578, 2.495, 10.81], [8.873, 7.211, 5.232], [7.969, 4.474, 8.226], [9.904, 9.843, 5.22], [2.728, 4.519, 6.434], [9.539, 4.976, 12.137], [0.227, 0.651, 5.761], [0.451, 7.987, 6.602], [4.494, 1.259, 5.298], [7.4, 3.581, 11.947], [9.314, 9.714, 9.813], [8.276, 4.729, 9.797], [2.877, 8.418, 9.106], [1.182, 1.501, 9.61], [6.027, 8.69, 11.679], [8.563, 2.838, 5.838], [3.798, 9.928, 11.679], [8.208, 5.837, 5.809], [7.05, 1.916, 9.833], [2.876, 1.287, 7.386], [5.698, 1.522, 12.082], [8.455, 3.114, 7.452], [5.592, 3.574, 5.704], [10.345, 6.737, 13.964], [9.53, 8.482, 6.048], [0.432, 0.506, 7.377], [6.58, 5.996, 5.761], [1.726, 0.815, 5.099], [2.957, 5.475, 9.951], [4.114, 5.325, 6.695], [0.811, 6.047, 8.388], [7.326, 1.817, 5.423], [7.067, 7.792, 12.572], [3.961, 7.177, 11.875], [4.147, 1.174, 11.528], [4.526, 8.573, 11.155], [1.43, 6.865, 7.136], [7.117, 1.978, 11.46], [1.761, 5.754, 5.985], [8.061, 4.964, 11.381], [0.981, 3.92, 10.217], [8.563, 4.352, 5.153], [2.041, 7.827, 10.371], [5.712, 1.647, 7.537], [4.432, 8.385, 9.557], [5.797, 2.002, 5.966], [8.436, 8.661, 12.277], [2.737, 7.598, 7.766], [9.898, 2.016, 5.457], [7.937, 2.592, 21.837], [9.411, 9.591, 23.221], [6.874, 9.556, 18.071], [9.413, 2.591, 23.222], [1.574, 7.841, 22.118], [4.182, 0.819, 19.614], [0.207, 4.339, 23.589], [2.687, 6.091, 21.834], [1.05, 2.663, 17.932], [5.408, 6.093, 21.64], [8.266, 0.842, 23.65], [3.014, 4.341, 23.648], [7.935, 6.094, 21.838], [3.236, 9.332, 14.653], [5.071, 2.621, 19.496], [5.139, 6.1, 19.541], [0.206, 7.842, 23.592], [6.606, 8.055, 14.065], [5.407, 9.591, 21.64], [5.281, 9.552, 19.492], [4.032, 7.833, 19.944], [2.64, 7.86, 18.501], [0.16, 2.59, 21.634], [5.455, 0.841, 23.597], [2.689, 2.591, 21.833], [8.266, 7.843, 23.65], [4.161, 2.59, 23.224], [3.736, 6.191, 17.963], [6.824, 0.842, 22.125], [3.013, 0.842, 23.647], [9.025, 2.718, 17.912], [1.246, 9.385, 18.031], [6.826, 4.342, 22.124], [6.584, 0.397, 15.232], [-0.091, 6.085, 19.532], [0.047, 9.618, 19.578], [0.158, 9.59, 21.635], [6.532, 4.341, 20.025], [0.158, 6.092, 21.635], [8.267, 4.344, 23.649], [7.805, 7.646, 18.047], [6.822, 7.843, 22.127], [1.576, 4.34, 22.118], [1.267, 0.863, 19.969], [2.554, 4.395, 18.096], [-0.127, 1.94, 16.287], [9.234, 4.319, 19.906], [4.158, 9.591, 23.225], [9.331, 7.952, 19.329], [9.283, 0.732, 19.509], [1.272, 4.389, 19.856], [7.797, 4.302, 18.484], [1.575, 0.842, 22.118], [9.411, 6.092, 23.221], [9.108, 5.769, 17.858], [5.455, 4.34, 23.594], [9.839, 3.591, 15.267], [4.158, 6.09, 23.224], [5.41, 2.59, 21.64], [7.728, 0.945, 18.217], [2.045, 4.721, 16.185], [6.558, 7.774, 19.931], [3.013, 7.841, 23.646], [1.286, 7.822, 20.069], [0.206, 0.842, 23.589], [6.628, 0.859, 19.97], [4.026, 4.389, 19.728], [9.143, 0.404, 16.839], [-0.099, 2.589, 19.567], [2.686, 9.592, 21.834], [7.935, 9.592, 21.837], [5.454, 7.841, 23.599], [5.116, 10.029, 13.929], [1.817, 0.312, 13.951], [8.614, 7.988, 16.338], [1.161, 6.341, 17.992], [6.519, 2.644, 18.0], [6.556, 5.968, 17.985], [1.742, 1.268, 15.884], [9.55, 2.653, 13.192], [3.638, 1.264, 13.184], [3.953, 9.321, 17.925], [3.77, 2.784, 17.846], [8.402, 9.753, 15.033], [0.056, 5.688, 15.984], [3.964, 6.682, 15.105], [4.788, 2.878, 15.294], [10.166, 7.294, 11.197], [2.627, 0.76, 17.977], [10.039, 0.9, 14.462]]}, "run_times": ["melt and quench of 2 cells with the learned potential PET-MAD, 64 runs (162 atoms): 2,958 to 5,435 s each on 4 vCPUs (AMD EPYC, Intel Xeon).", "r²SCAN relaxation in VASP, 127 runs (162 atoms): 1,085 to 6,194 s each on 16 vCPUs (AMD EPYC, Intel Xeon).", "HSE06 single point in VASP, 4 runs (162 atoms): 1,265 to 1,934 s each on 16 vCPUs (AMD EPYC, Intel Xeon)."]}